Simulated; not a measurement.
{"molecule": "La(NH2)(NMe2)2", "what": "The cross section and rate for the ionisation of amidobis(dimethylamido)lanthanum by electrons, with its polarisability, in the gas", "formula": "C4H14LaN3", "ligands": {"NH2": "amido", "NMe2": "dimethylamido"}, "about": "Each species is calculated as one molecule in vacuum, in its lowest form found. Molecules are chosen to fill series, and some have never been made.", "series": ["The ions of M(NH2)(NMe2)2, in the gas", "The ions of La(NMe2)2X, in the gas", "The ions of La(NH2)X2, in the gas", "The ions of La(NH2)₃₋ₙ(NMe2)ₙ, in the gas"], "method": {"structure": "The lowest form found of the neutral, a singlet, from starts that the learned potential OrbMol-v2 proposed. It was relaxed in ωB97X-D3(BJ), in PySCF.", "cross_section": "The binary-encounter-Bethe (BEB) model of Kim and Rudd (Phys. Rev. A 50, 3954), a formula with no fitted constant, on the binding and kinetic energies of Hartree–Fock orbitals from PySCF 2.15.1. Those are in def2-TZVP. The level with the largest share (74%) of the orbital that ωB97X-D3(BJ)'s ion lacks is moved to ωB97M-V's vertical ionisation energy, as is any that lies above that, and the others keep Hartree–Fock's energies, which are often too deep. The rates depend strongly on those levels, so they're rougher than the peak. It's the total over all the ions that a collision gives, but leaves out excitation followed by autoionisation. Orbitals of like energies are listed together. Atoms beyond Ne have that basis uncontracted, and SBKJC core potentials, after Huo and Kim (Chem. Phys. Lett. 319, 576). Ionisation from those cores is left out.", "on_G₀W₀'s_levels": "The same sum, on ωB97X-D3(BJ)'s orbitals in that basis, with their binding energies from PySCF's G₀W₀ (density-fitted, by analytic continuation), and with no level moved. Each estimates a band of the photoelectron spectrum, without spin–orbit coupling, though beyond about 20 eV a real band often breaks up into satellites. Levels that DFT puts deeper than 40 eV only keep DFT's energies, and are marked so. A level's make-up is Löwdin's, in the free atoms' orbitals.", "dipole_and_polarisability": "ωB97M-V without its VV10 term, in PySCF, with all electrons in x2c-TZVPPall and diffuse functions. The polarisability is the electronic part alone, from the dipole in small static fields."}, "checks_against_measurements": ["On 1 measured peak cross section of a transition metal's compound, BEB on Hartree–Fock's levels is off by 0.30 Å² (2.0%), but that is too few to judge. BEB on G₀W₀'s levels is off by 9.7%.", "The rates, and the cross sections away from the peak, aren't checked.", "On 23 measured first photoelectron bands of transition metals' compounds (mostly closed shells), G₀W₀ is off by a mean of 0.25 eV (2.6%) and at most 0.7 eV, which passes the limit of 5% that was set beforehand. Their deeper levels aren't checked.", "On 16 measured polarisabilities (of hydrides, halides, three metallocenes and OsO4), ωB97M-V is off by a mean of 0.31 Å³ (3.6%), which passes the limit of 6% that was set beforehand, as do its trends. It had no case like this one, so this counts as unchecked."], "vertical_ionisation_energy_eV": {"ωB97M-V": 7.31, "PBE0-D3(BJ)": 6.8, "r²SCAN-D4": 6.51, "B2GP-PLYP-D3(BJ)": 7.28, "CCSD(T)": 7.3}, "Hartree–Fock_orbitals_[binding_eV,kinetic_eV,electrons]": [[8.3, 39.2, 2, "moved to the ionisation energy"], [8.7, 37.2, 2], [9.5, 35.7, 2], [10.9, 42.8, 4], [12.3, 41.0, 2], [13.4, 33.9, 4], [14.2, 27.1, 4], [15.7, 33.4, 6], [16.1, 26.4, 6], [16.5, 26.8, 2], [21.5, 39.1, 4], [25.3, 36.4, 4], [26.2, 32.1, 2], [26.9, 25.5, 4], [29.3, 41.9, 2], [31.5, 44.1, 4], [47.6, 16.9, 2], [305.7, 436.0, 8], [421.4, 601.9, 6]], "BEB_cross_section_Å²": {"8 eV": 0.165, "10 eV": 0.957, "12 eV": 2.21, "15 eV": 4.56, "20 eV": 9.54, "30 eV": 16.7, "50 eV": 22.9, "70 eV": 24.2, "100 eV": 23.6, "200 eV": 18.7, "500 eV": 10.9, "1000 eV": 6.61}, "its_peak": {"eV": 74, "Å²": 24.3}, "BEB_rate_coefficient_for_Maxwellian_electrons_m³_per_s": {"kT = 2 eV": {"value": 1.2e-15, "with_the_methods'_highest_and_lowest_ionisation_energies": [1.2e-15, 1.7e-15]}, "kT = 3 eV": {"value": 7.2e-15, "with_the_methods'_highest_and_lowest_ionisation_energies": [7.2e-15, 8.8e-15]}, "kT = 5 eV": {"value": 3.8e-14, "with_the_methods'_highest_and_lowest_ionisation_energies": [3.8e-14, 4.2e-14]}, "kT = 10 eV": {"value": 1.8e-13, "with_the_methods'_highest_and_lowest_ionisation_energies": [1.8e-13, 1.9e-13]}}, "on_G₀W₀'s_levels": {"G₀W₀_levels_[binding_eV,kinetic_eV,electrons,make-up]": [[7.4, 40.2, 2, "76% N 2p"], [7.8, 37.6, 2, "65% N 2p"], [8.5, 36.4, 2, "86% N 2p"], [9.8, 44.2, 4, "50% N 2p"], [11.0, 42.0, 2, "66% N 2p"], [12.6, 34.4, 4, "52% C 2p, 33% H 1s"], [13.4, 27.7, 4, "59% C 2p, 38% H 1s"], [14.6, 34.6, 4, "45% C 2p, 30% N 2p"], [14.8, 34.0, 2, "54% N 2p, 32% H 1s"], [14.9, 26.6, 6, "53% C 2p, 27% H 1s"], [15.2, 26.9, 2, "51% C 2p, 26% H 1s"], [19.2, 40.3, 4, "32% H 1s, 26% C 2p"], [22.3, 37.6, 4, "48% C 2s, 32% H 1s"], [23.5, 41.0, 2, "35% La 5p, 32% N 2s"], [24.2, 29.5, 2, "68% La 5p"], [24.7, 24.2, 2, "99% La 5p"], [25.4, 35.7, 2, "44% La 5p, 30% N 2s"], [26.8, 42.3, 4, "38% N 2s, 22% C 2s"], [42.8, 17.2, 2, "96% La 5s", "DFT's"], [279.7, 435.6, 8, "99% C 1s", "DFT's"], [390.4, 601.4, 6, "100% N 1s", "DFT's"]], "BEB_cross_section_Å²": {"8 eV": 0.178, "10 eV": 1.4, "12 eV": 3.13, "15 eV": 6.12, "20 eV": 12.1, "30 eV": 20.1, "50 eV": 26.6, "70 eV": 27.8, "100 eV": 26.8, "200 eV": 20.9, "500 eV": 12.1, "1000 eV": 7.32}, "its_peak": {"eV": 70, "Å²": 27.8}, "BEB_rate_coefficient_for_Maxwellian_electrons_m³_per_s": {"kT = 2 eV": 1.7e-15, "kT = 3 eV": 9.7e-15, "kT = 5 eV": 4.9e-14, "kT = 10 eV": 2.2e-13}, "agreement": "Its first level, at 7.40 eV, is 1% above ωB97M-V's vertical ionisation energy. Its peak is 15% above that on Hartree–Fock's levels, and its rate at kT = 3 eV is 35% above theirs."}, "in_ωB97M-V": {"dipole_moment_D": 0.08, "mean_polarisability_Å³": 19.8}, "atoms_in_ωB97X-D3(BJ)_Å": "La 0.000 0.000 0.000; N 2.235 0.167 -0.600; H 2.613 0.547 -1.463; H 3.040 -0.124 -0.055; C -1.840 -1.124 2.630; N -0.540 -0.919 2.036; C 0.536 -1.372 2.888; H -2.636 -0.764 1.952; H -1.964 -0.581 3.591; H -2.053 -2.194 2.839; H 0.480 -2.457 3.119; H 1.516 -1.201 2.398; H 0.570 -0.840 3.863; C -1.170 1.329 -2.715; N -1.604 0.766 -1.457; C -3.041 0.776 -1.313; H -1.476 2.389 -2.845; H -1.557 0.774 -3.595; H -0.063 1.307 -2.787; H -3.335 0.337 -0.341; H -3.469 1.800 -1.349; H -3.556 0.188 -2.102", "run_times": ["ωB97X-D3(BJ) relaxations of a neutral species, with its vibrations, and its single points in four functionals and with spin–orbit coupling, and its ions at that structure, its Hartree–Fock orbitals and its dipole in small fields, in PySCF (22 atoms): 1,851 s on 8 vCPUs (AMD EPYC).", "ωB97X-D3(BJ) single points of a neutral and its cation, with the neutral's Hartree–Fock orbitals and G0W0 levels, in PySCF (22 atoms): 197 s on 8 vCPUs (AMD EPYC)."]}